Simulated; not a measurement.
{"material": "ScGe on ZnSe(001)", "family": "metallic compounds on III–V and II–VI semiconductors", "design": {"semiconductor": "ZnSe", "face": "(001)", "contact": "ScGe"}, "name": "ScGe on ZnSe(001)", "semiconductor": "ZnSe", "semiconductor_face": "(001)", "contact": "ScGe", "contact_structure": "CrB type", "contact_space_group": "Cmcm", "spin": "none, so any magnetic order is left out", "terminating_element": null, "segregated_element": null, "method": "Periodic cells of alternating semiconductor and contact, each with two interfaces and its own orientation of the contact, which takes the strain. The learned potential PET-MAD chose each cell's endings and arrangement. Our DFT code then relaxed all but the semiconductor's middle in r²SCAN (PAW, 480 eV). A barrier joins r²SCAN's Fermi level to the bulk's HSE06 band edges through the electrostatic potential in that middle, with spin–orbit coupling in the valence edge. It and the interface energy are means of the cell's two interfaces. The interface energy is against the bulk semiconductor and the strained contact, whose strain energy is the learned potential's, at the chemical potentials given, which are in the middle of any range that is left free, and against the pure element for any added atoms. That with no reservoir has each cell at the potentials that favour it least, of those that the two crystals allow. A relaxation has settled once its forces are under 0.12 eV/Å and the next step promises under 0.03 eV, or once they are under 0.35 eV/Å and two steps have gained under 0.03 eV.", "check_against_measurements": {"summary": "This method failed its comparison with measurements on such contacts. Against 47 published barriers of cleanly laid contacts on III–V crystals, nearly all pure metals and two on an antimony-covered face, it was 0.30 eV off (root mean square), and 0.19 eV too low on average. The difference between two contacts on one crystal was 0.22 eV off, which is worse than the 0.17 eV of predicting none, though the difference between two semiconductors under one metal did beat that. These compounds, the ordered alloys and interface energies are unchecked. So these values are this method's, and aren't known to be a real contact's.", "properties": {}}, "notes": ["every interface is clean and at 0 K; the search lets the outer 3 to 4 Å of each crystal mix, which for a reactive metal can take up most or all of the contact, as that may be only 11 Å thick", "the search is short and can miss the lowest arrangement, and the barriers have no image lowering or band bending", "the k-mesh is shifted to leave out the zone's centre, so states at a band's very edge aren't sampled; a negative barrier means that the Fermi level lies in the band, and its size is rough", "VASP supplied the band edges' small steps from the k-mesh to the true extrema, and the spin–orbit shift", "the comparison with measurements above has no II–VI crystal; in a separate one, electron barriers on ZnS, ZnTe and CdTe were nearly 0.4 eV too low"], "caution": "Some of these results are doubtful; see the notes after them.", "electron_barrier_eV": 0.85, "hole_barrier_eV": 1.44, "hse06_band_gap_eV": 2.29, "interface_energy_J_per_m2": -0.67, "interface_energy_with_no_reservoir_J_per_m2": 0.76, "values_are": "means over the cells", "cells_without_a_result": 0, "barrier_standard_error_eV": 0.18, "barrier_standard_error_is": "from the difference between a cell's two interfaces", "chemical_potentials_against_the_elements_eV": {"Zn": -0.85, "Se": -0.85, "Sc": -0.91, "Ge": -0.91}, "cells": [{"contact_face": "(110)", "contact_strains_percent": [4.4, 0.3], "area_angstrom2": 64.2, "formula": "Ge18Sc24Se39Zn31", "electron_barrier_eV": 0.78, "hole_barrier_eV": 1.51, "interface_energy_J_per_m2": -0.71, "rough_electron_barriers_at_the_semiconductors_upper_and_lower_faces_from_the_field_in_its_middle_eV": [1.17, 0.4], "k_mesh": [6, 2, 1], "largest_force_eV_per_angstrom": 0.04, "relaxation_settled": true, "thickest_mixed_layer_angstrom": 0.0, "contact_atoms": 42, "contact_atoms_over_3.6_angstrom_from_the_semiconductors": 29, "structure_from_the_learned_potential": {"lattice_angstrom": [[4.007, 4.007, 0.0], [-8.015, 8.015, 0.0], [3.032, -4.34, 38.901]], "species": ["Ge", "Ge", "Ge", "Ge", "Ge", "Ge", "Sc", "Sc", "Sc", "Sc", "Sc", "Sc", "Se", "Se", "Se", "Se", "Se", "Se", "Zn", "Zn", "Zn", "Zn", "Se", "Se", "Se", "Se", "Zn", "Zn", "Zn", "Zn", "Se", "Se", "Se", "Se", "Zn", "Zn", "Zn", "Zn", "Se", "Se", "Se", "Se", "Zn", "Zn", "Zn", "Zn", "Se", "Se", "Se", "Se", "Zn", "Zn", "Zn", "Zn", "Se", "Se", "Se", "Se", "Zn", "Zn", "Zn", "Zn", "Se", "Se", "Se", "Se", "Zn", "Zn", "Zn", "Zn", "Se", "Se", "Se", "Se", "Zn", "Zn", "Zn", "Se", "Se", "Se", "Se", "Se", "Sc", "Sc", "Sc", "Sc", "Sc", "Sc", "Ge", "Ge", "Ge", "Ge", "Ge", "Ge", "Sc", "Sc", "Sc", "Sc", "Sc", "Sc", "Ge", "Ge", "Ge", "Ge", "Ge", "Ge", "Sc", "Sc", "Sc", "Sc", "Sc", "Sc"], "cartesian_positions_angstrom": [[-1.553, 1.892, -16.361], [-6.831, 7.227, -16.346], [-4.171, 4.535, -16.301], [2.58, 3.366, -15.569], [-2.695, 8.662, -15.526], [-0.069, 5.998, -15.463], [0.668, 1.476, -14.78], [-4.563, 6.761, -14.716], [-1.958, 4.093, -14.66], [-3.921, 10.224, -13.559], [1.402, 4.708, -13.358], [-1.225, 7.533, -13.381], [-5.976, 8.126, -12.976], [-0.628, 2.734, -12.851], [-3.228, 5.49, -12.721], [-2.816, 8.817, -11.571], [2.849, 3.43, -11.599], [0.107, 6.133, -11.419], [-5.317, 9.161, -10.837], [-1.966, 5.89, -10.226], [1.643, 5.964, -9.561], [-2.054, 9.85, -9.59], [-2.008, 4.083, -8.55], [-5.945, 8.033, -8.734], [-1.959, 7.767, -8.441], [1.935, 3.896, -8.496], [-0.111, 0.056, -7.13], [-3.971, 3.992, -7.035], [-4.016, 7.997, -7.113], [0.031, 4.035, -7.048], [0.004, 2.005, -5.685], [0.004, 6.016, -5.637], [-4.025, 6.016, -5.685], [-3.996, 10.028, -5.745], [-6.011, 6.011, -4.25], [2.004, 2.004, -4.25], [-2.004, 2.004, -4.25], [-2.004, 6.011, -4.25], [-6.011, 8.014, -2.834], [2.004, 4.007, -2.834], [-2.004, 4.007, -2.834], [-2.004, 8.014, -2.834], [0.0, 8.014, -1.417], [-4.007, 8.014, -1.417], [4.007, 4.007, -1.417], [0.0, 4.007, -1.417], [-4.007, 6.011, 0.0], [-4.007, 10.018, 0.0], [0.0, 2.004, 0.0], [0.0, 6.011, 0.0], [-2.004, 2.004, 1.417], [-2.004, 6.011, 1.417], [-2.004, 10.018, 1.417], [2.004, 2.004, 1.417], [-2.004, 4.007, 2.834], [-2.004, 8.014, 2.834], [-6.011, 8.014, 2.834], [2.004, 4.007, 2.834], [4.007, 4.007, 4.25], [0.0, 4.007, 4.25], [0.0, 8.014, 4.25], [-4.007, 8.014, 4.25], [-0.059, 2.03, 5.658], [0.015, 6.012, 5.71], [-3.96, 6.002, 5.682], [-4.02, 10.003, 5.63], [1.972, 2.011, 6.974], [-2.003, 9.862, 7.01], [-2.015, 2.184, 7.166], [-1.96, 6.004, 7.198], [-6.187, 7.972, 8.305], [2.146, 4.007, 8.449], [-1.859, 8.032, 8.586], [-2.098, 4.058, 8.742], [-4.038, 7.848, 9.301], [0.072, 3.714, 9.52], [-4.009, 11.91, 10.022], [0.405, 1.961, 11.198], [-4.835, 7.06, 11.383], [-4.176, 10.64, 12.382], [1.05, 5.172, 12.485], [-1.482, 7.792, 12.524], [-6.152, 8.575, 13.04], [-0.824, 3.123, 13.216], [-3.526, 5.924, 13.225], [-2.776, 9.264, 14.283], [2.527, 3.928, 14.324], [-0.137, 6.568, 14.37], [0.674, 2.004, 15.178], [-2.036, 4.658, 15.183], [-4.696, 7.41, 15.183], [-7.258, 7.465, 15.949], [-1.906, 2.121, 15.987], [-4.587, 4.816, 15.989], [-2.479, 6.909, 16.91], [-5.14, 9.588, 16.897], [0.194, 4.222, 16.916], [-5.689, 6.379, 17.956], [-0.338, 1.013, 17.956], [-3.021, 3.688, 17.97], [-3.584, 8.471, 18.916], [1.754, 3.124, 18.919], [-0.915, 5.791, 18.922], [-3.481, 5.906, 19.626], [-6.16, 8.575, 19.621], [-0.807, 3.221, 19.63], [-1.379, 8.003, 20.581], [-4.073, 10.67, 20.583], [1.302, 5.317, 20.594], [-4.62, 7.47, 21.633], [0.76, 2.103, 21.654], [-1.907, 4.787, 21.642]]}, "structure_relaxed_in_r2scan": {"lattice_angstrom": [[4.007, 4.007, 0.0], [-8.015, 8.015, 0.0], [3.062, -4.307, 38.9]], "species": ["Ge", "Ge", "Ge", "Ge", "Ge", "Ge", "Sc", "Sc", "Sc", "Sc", "Sc", "Sc", "Se", "Se", "Se", "Se", "Se", "Se", "Zn", "Zn", "Zn", "Zn", "Se", "Se", "Se", "Se", "Zn", "Zn", "Zn", "Zn", "Se", "Se", "Se", "Se", "Zn", "Zn", "Zn", "Zn", "Se", "Se", "Se", "Se", "Zn", "Zn", "Zn", "Zn", "Se", "Se", "Se", "Se", "Zn", "Zn", "Zn", "Zn", "Se", "Se", "Se", "Se", "Zn", "Zn", "Zn", "Zn", "Se", "Se", "Se", "Se", "Zn", "Zn", "Zn", "Zn", "Se", "Se", "Se", "Se", "Zn", "Zn", "Zn", "Se", "Se", "Se", "Se", "Se", "Sc", "Sc", "Sc", "Sc", "Sc", "Sc", "Ge", "Ge", "Ge", "Ge", "Ge", "Ge", "Sc", "Sc", "Sc", "Sc", "Sc", "Sc", "Ge", "Ge", "Ge", "Ge", "Ge", "Ge", "Sc", "Sc", "Sc", "Sc", "Sc", "Sc"], "cartesian_positions_angstrom": [[-1.558, 1.887, -16.341], [-6.85, 7.211, -16.327], [-4.18, 4.524, -16.272], [2.602, 3.381, -15.576], [-2.694, 8.676, -15.54], [-0.05, 6.001, -15.482], [0.674, 1.478, -14.769], [-4.57, 6.772, -14.706], [-1.945, 4.083, -14.651], [-3.915, 10.224, -13.544], [1.398, 4.716, -13.331], [-1.209, 7.544, -13.365], [-5.992, 8.118, -12.955], [-0.607, 2.738, -12.83], [-3.224, 5.486, -12.702], [-2.805, 8.818, -11.564], [2.85, 3.429, -11.581], [0.112, 6.136, -11.406], [-5.333, 9.166, -10.837], [-1.993, 5.872, -10.285], [1.648, 5.957, -9.569], [-2.054, 9.845, -9.584], [-2.003, 4.08, -8.552], [-5.948, 8.034, -8.721], [-1.954, 7.751, -8.431], [1.938, 3.898, -8.477], [-0.108, 0.061, -7.123], [-3.967, 3.995, -7.044], [-4.011, 7.998, -7.116], [0.03, 4.042, -7.049], [0.001, 2.014, -5.672], [0.005, 6.02, -5.628], [-4.024, 6.014, -5.674], [-3.994, 10.032, -5.73], [-6.011, 6.011, -4.25], [2.004, 2.004, -4.25], [-2.004, 2.004, -4.25], [-2.004, 6.011, -4.25], [-6.011, 8.014, -2.834], [2.004, 4.007, -2.834], [-2.004, 4.007, -2.834], [-2.004, 8.014, -2.834], [0.0, 8.014, -1.417], [-4.007, 8.014, -1.417], [4.007, 4.007, -1.417], [0.0, 4.007, -1.417], [-4.007, 6.011, 0.0], [-4.007, 10.018, 0.0], [0.0, 2.004, 0.0], [0.0, 6.011, 0.0], [-2.004, 2.004, 1.417], [-2.004, 6.011, 1.417], [-2.004, 10.018, 1.417], [2.004, 2.004, 1.417], [-2.004, 4.007, 2.834], [-2.004, 8.014, 2.834], [-6.011, 8.014, 2.834], [2.004, 4.007, 2.834], [4.007, 4.007, 4.25], [0.0, 4.007, 4.25], [0.0, 8.014, 4.25], [-4.007, 8.014, 4.25], [-0.048, 2.028, 5.645], [0.018, 6.011, 5.695], [-3.958, 6.0, 5.668], [-4.02, 10.004, 5.618], [1.978, 2.013, 6.983], [-2.003, 9.856, 7.008], [-2.007, 2.178, 7.154], [-1.958, 6.003, 7.195], [-6.186, 7.968, 8.296], [2.157, 4.009, 8.444], [-1.85, 8.027, 8.575], [-2.086, 4.051, 8.71], [-4.033, 7.841, 9.311], [0.082, 3.702, 9.519], [-3.997, 11.9, 10.046], [0.41, 1.961, 11.198], [-4.834, 7.066, 11.395], [-4.201, 10.615, 12.384], [1.039, 5.164, 12.459], [-1.512, 7.782, 12.496], [-6.167, 8.568, 13.032], [-0.854, 3.104, 13.22], [-3.537, 5.906, 13.244], [-2.78, 9.252, 14.275], [2.515, 3.92, 14.311], [-0.155, 6.565, 14.348], [0.644, 1.991, 15.211], [-2.038, 4.652, 15.206], [-4.716, 7.376, 15.223], [-7.254, 7.471, 15.931], [-1.907, 2.122, 15.969], [-4.583, 4.821, 15.966], [-2.469, 6.915, 16.926], [-5.126, 9.605, 16.914], [0.199, 4.235, 16.931], [-5.692, 6.374, 17.95], [-0.343, 1.015, 17.951], [-3.02, 3.694, 17.959], [-3.579, 8.481, 18.931], [1.761, 3.13, 18.939], [-0.901, 5.805, 18.936], [-3.477, 5.907, 19.614], [-6.158, 8.575, 19.609], [-0.807, 3.224, 19.622], [-1.371, 8.023, 20.596], [-4.055, 10.688, 20.594], [1.316, 5.328, 20.609], [-4.608, 7.473, 21.618], [0.764, 2.11, 21.646], [-1.904, 4.802, 21.63]]}}, {"contact_face": "(010)", "contact_strains_percent": [6.4, -0.1], "area_angstrom2": 64.2, "formula": "Ge16Sc25Se37Zn31", "electron_barrier_eV": 1.26, "hole_barrier_eV": 1.03, "interface_energy_J_per_m2": -0.84, "rough_electron_barriers_at_the_semiconductors_upper_and_lower_faces_from_the_field_in_its_middle_eV": [1.79, 0.74], "k_mesh": [4, 4, 1], "largest_force_eV_per_angstrom": 0.094, "relaxation_settled": true, "thickest_mixed_layer_angstrom": 2.4, "contact_atoms": 41, "contact_atoms_over_3.6_angstrom_from_the_semiconductors": 24, "structure_from_the_learned_potential": {"lattice_angstrom": [[8.015, 0.0, 0.0], [0.0, 8.015, 0.0], [2.136, 2.645, 37.845]], "species": ["Ge", "Ge", "Ge", "Ge", "Sc", "Sc", "Sc", "Sc", "Sc", "Sc", "Sc", "Sc", "Se", "Se", "Se", "Se", "Zn", "Se", "Sc", "Zn", "Zn", "Zn", "Se", "Se", "Se", "Se", "Zn", "Zn", "Zn", "Zn", "Se", "Se", "Se", "Se", "Zn", "Zn", "Zn", "Zn", "Se", "Se", "Se", "Se", "Zn", "Zn", "Zn", "Zn", "Se", "Se", "Se", "Se", "Zn", "Zn", "Zn", "Zn", "Se", "Se", "Se", "Se", "Zn", "Zn", "Zn", "Zn", "Se", "Se", "Se", "Se", "Zn", "Zn", "Zn", "Zn", "Se", "Se", "Se", "Se", "Zn", "Zn", "Zn", "Se", "Se", "Se", "Se", "Sc", "Sc", "Sc", "Sc", "Sc", "Sc", "Sc", "Sc", "Ge", "Ge", "Ge", "Ge", "Ge", "Ge", "Ge", "Ge", "Sc", "Sc", "Sc", "Sc", "Sc", "Sc", "Sc", "Sc", "Ge", "Ge", "Ge", "Ge"], "cartesian_positions_angstrom": [[7.816, 1.909, -15.681], [3.789, 5.904, -15.676], [3.823, 1.903, -15.67], [7.851, 5.904, -15.577], [5.795, 7.901, -15.342], [5.809, 3.918, -15.312], [1.788, 7.934, -15.276], [1.792, 3.886, -15.264], [7.788, 1.925, -12.969], [3.94, 1.895, -12.971], [3.871, 5.911, -12.929], [7.892, 5.91, -12.81], [5.925, 7.916, -12.698], [5.868, 3.899, -12.629], [1.768, 0.018, -12.593], [1.854, 3.786, -12.539], [4.217, 0.483, -10.509], [3.916, 6.018, -10.424], [1.853, 2.033, -10.266], [7.009, 2.067, -10.042], [1.372, 6.011, -9.934], [6.84, 5.959, -9.835], [6.08, 0.052, -8.58], [1.944, 3.937, -8.495], [6.104, 3.925, -8.566], [1.904, 0.088, -8.498], [4.059, 3.99, -7.164], [4.035, 8.011, -7.122], [7.979, 3.976, -7.039], [7.979, 0.06, -6.999], [4.013, 5.995, -5.733], [4.014, 2.002, -5.706], [-0.004, 6.018, -5.679], [-0.006, 2.023, -5.606], [6.011, 2.004, -4.25], [6.011, 6.011, -4.25], [2.004, 2.004, -4.25], [2.004, 6.011, -4.25], [6.011, 4.007, -2.834], [6.011, 8.014, -2.834], [2.004, 4.007, -2.834], [2.004, 8.014, -2.834], [0.0, 8.014, -1.417], [0.0, 4.007, -1.417], [4.007, 8.014, -1.417], [4.007, 4.007, -1.417], [0.0, 2.004, 0.0], [0.0, 6.011, 0.0], [4.007, 2.004, 0.0], [4.007, 6.011, 0.0], [2.004, 6.011, 1.417], [2.004, 2.004, 1.417], [6.011, 6.011, 1.417], [6.011, 2.004, 1.417], [2.004, 8.014, 2.834], [2.004, 4.007, 2.834], [6.011, 8.014, 2.834], [6.011, 4.007, 2.834], [4.007, 4.007, 4.25], [4.007, 8.014, 4.25], [0.0, 4.007, 4.25], [0.0, 0.0, 4.25], [4.007, 6.016, 5.663], [4.004, 1.994, 5.653], [-0.001, 6.024, 5.672], [-0.003, 1.997, 5.633], [1.983, 1.92, 7.077], [6.025, 1.926, 7.076], [2.019, 6.144, 7.11], [5.996, 6.154, 7.109], [1.99, 4.013, 8.413], [6.01, 4.022, 8.409], [1.878, 0.031, 8.612], [6.142, 0.039, 8.613], [4.008, 0.768, 9.427], [4.004, 3.24, 9.617], [-0.009, 3.322, 9.727], [1.973, 4.614, 12.196], [5.947, 4.614, 12.194], [1.945, 0.498, 12.233], [5.976, 0.494, 12.233], [3.972, 2.475, 12.439], [-0.039, 2.551, 12.505], [-0.044, 6.57, 12.63], [3.958, 6.559, 12.676], [1.907, 4.541, 14.886], [5.913, 4.546, 14.885], [5.909, 0.544, 14.91], [1.909, 0.551, 14.912], [3.935, 2.545, 15.213], [-0.078, 2.554, 15.236], [-0.08, 6.554, 15.284], [3.92, 6.551, 15.313], [5.739, 2.547, 17.129], [5.753, 6.55, 17.144], [1.735, 2.546, 17.14], [1.748, 6.552, 17.144], [3.756, 0.55, 17.581], [3.753, 4.538, 17.571], [7.762, 0.547, 17.568], [7.764, 4.542, 17.563], [5.756, 2.545, 19.871], [5.759, 6.549, 19.877], [1.761, 2.532, 19.886], [1.76, 6.564, 19.89], [3.752, 0.54, 20.344], [3.745, 4.553, 20.316], [7.744, 0.54, 20.302], [7.755, 4.552, 20.298]]}, "structure_relaxed_in_r2scan": {"lattice_angstrom": [[8.015, 0.0, 0.0], [0.0, 8.015, 0.0], [1.987, 2.641, 37.859]], "species": ["Ge", "Ge", "Ge", "Ge", "Sc", "Sc", "Sc", "Sc", "Sc", "Sc", "Sc", "Sc", "Se", "Se", "Se", "Se", "Zn", "Se", "Sc", "Zn", "Zn", "Zn", "Se", "Se", "Se", "Se", "Zn", "Zn", "Zn", "Zn", "Se", "Se", "Se", "Se", "Zn", "Zn", "Zn", "Zn", "Se", "Se", "Se", "Se", "Zn", "Zn", "Zn", "Zn", "Se", "Se", "Se", "Se", "Zn", "Zn", "Zn", "Zn", "Se", "Se", "Se", "Se", "Zn", "Zn", "Zn", "Zn", "Se", "Se", "Se", "Se", "Zn", "Zn", "Zn", "Zn", "Se", "Se", "Se", "Se", "Zn", "Zn", "Zn", "Se", "Se", "Se", "Se", "Sc", "Sc", "Sc", "Sc", "Sc", "Sc", "Sc", "Sc", "Ge", "Ge", "Ge", "Ge", "Ge", "Ge", "Ge", "Ge", "Sc", "Sc", "Sc", "Sc", "Sc", "Sc", "Sc", "Sc", "Ge", "Ge", "Ge", "Ge"], "cartesian_positions_angstrom": [[7.847, 1.902, -15.66], [3.827, 5.899, -15.653], [3.846, 1.895, -15.642], [7.869, 5.898, -15.566], [5.842, 7.9, -15.33], [5.853, 3.909, -15.308], [1.835, 7.924, -15.273], [1.839, 3.884, -15.263], [7.777, 1.918, -12.964], [3.938, 1.892, -12.966], [3.887, 5.887, -12.922], [7.886, 5.908, -12.822], [5.925, 7.904, -12.68], [5.874, 3.9, -12.621], [1.757, 0.016, -12.587], [1.855, 3.779, -12.529], [4.228, 0.485, -10.482], [3.896, 6.036, -10.413], [1.843, 2.029, -10.262], [7.0, 2.058, -10.038], [1.387, 6.008, -9.944], [6.855, 5.956, -9.827], [6.081, 0.048, -8.581], [1.933, 3.94, -8.494], [6.097, 3.925, -8.581], [1.902, 0.083, -8.496], [4.055, 3.992, -7.178], [4.033, 8.007, -7.124], [7.966, 3.972, -7.045], [7.979, 0.061, -6.994], [4.01, 5.992, -5.731], [4.012, 2.004, -5.708], [-0.003, 6.015, -5.682], [-0.006, 2.024, -5.604], [6.011, 2.004, -4.25], [6.011, 6.011, -4.25], [2.004, 2.004, -4.25], [2.004, 6.011, -4.25], [6.011, 4.007, -2.834], [6.011, 8.014, -2.834], [2.004, 4.007, -2.834], [2.004, 8.014, -2.834], [0.0, 8.014, -1.417], [0.0, 4.007, -1.417], [4.007, 8.014, -1.417], [4.007, 4.007, -1.417], [0.0, 2.004, 0.0], [0.0, 6.011, 0.0], [4.007, 2.004, 0.0], [4.007, 6.011, 0.0], [2.004, 6.011, 1.417], [2.004, 2.004, 1.417], [6.011, 6.011, 1.417], [6.011, 2.004, 1.417], [2.004, 8.014, 2.834], [2.004, 4.007, 2.834], [6.011, 8.014, 2.834], [6.011, 4.007, 2.834], [4.007, 4.007, 4.25], [4.007, 8.014, 4.25], [0.0, 4.007, 4.25], [0.0, 0.0, 4.25], [4.007, 6.017, 5.662], [4.006, 1.995, 5.653], [-0.001, 6.023, 5.67], [0.002, 1.999, 5.632], [1.983, 1.933, 7.074], [6.032, 1.937, 7.068], [2.019, 6.14, 7.102], [5.995, 6.146, 7.103], [1.991, 4.021, 8.432], [6.003, 4.022, 8.429], [1.881, 0.027, 8.601], [6.145, 0.036, 8.6], [4.011, 0.764, 9.408], [3.999, 3.24, 9.639], [-0.012, 3.414, 9.761], [1.924, 4.582, 12.214], [5.892, 4.581, 12.208], [1.896, 0.487, 12.239], [5.917, 0.479, 12.241], [3.917, 2.473, 12.462], [-0.093, 2.518, 12.506], [-0.096, 6.549, 12.631], [3.905, 6.527, 12.674], [1.877, 4.531, 14.901], [5.882, 4.534, 14.898], [5.877, 0.531, 14.924], [1.881, 0.536, 14.924], [3.888, 2.535, 15.217], [-0.122, 2.539, 15.231], [-0.122, 6.542, 15.28], [3.881, 6.542, 15.31], [5.815, 2.538, 17.154], [5.82, 6.54, 17.168], [1.814, 2.538, 17.163], [1.816, 6.54, 17.17], [3.818, 0.544, 17.592], [3.82, 4.527, 17.579], [7.829, 0.542, 17.573], [7.829, 4.53, 17.57], [5.795, 2.533, 19.891], [5.796, 6.543, 19.9], [1.793, 2.527, 19.904], [1.794, 6.552, 19.91], [3.792, 0.531, 20.34], [3.794, 4.544, 20.32], [7.8, 0.531, 20.308], [7.802, 4.542, 20.301]]}}, {"contact_face": "(010)", "contact_strains_percent": [6.4, -0.1], "area_angstrom2": 80.3, "formula": "Ge20Sc30Se45Zn40", "electron_barrier_eV": 0.85, "hole_barrier_eV": 1.44, "interface_energy_J_per_m2": -0.69, "k_mesh": [4, 4, 1], "largest_force_eV_per_angstrom": 0.077, "relaxation_settled": true, "thickest_mixed_layer_angstrom": 0.0, "contact_atoms": 50, "contact_atoms_over_3.6_angstrom_from_the_semiconductors": 30, "structure_from_the_learned_potential": {"lattice_angstrom": [[4.007, 8.015, 0.0], [-8.015, 4.007, 0.0], [-4.431, -0.318, 37.287]], "species": ["Ge", "Ge", "Ge", "Ge", "Ge", "Sc", "Sc", "Sc", "Sc", "Sc", "Sc", "Sc", "Sc", "Sc", "Sc", "Se", "Se", "Se", "Se", "Se", "Zn", "Zn", "Zn", "Zn", "Zn", "Se", "Se", "Se", "Se", "Se", "Zn", "Zn", "Zn", "Zn", "Zn", "Se", "Se", "Se", "Se", "Se", "Zn", "Zn", "Zn", "Zn", "Zn", "Se", "Se", "Se", "Se", "Se", "Zn", "Zn", "Zn", "Zn", "Zn", "Se", "Se", "Se", "Se", "Se", "Zn", "Zn", "Zn", "Zn", "Zn", "Se", "Se", "Se", "Se", "Se", "Zn", "Zn", "Zn", "Zn", "Zn", "Se", "Se", "Se", "Se", "Se", "Zn", "Zn", "Zn", "Zn", "Zn", "Se", "Se", "Se", "Se", "Se", "Zn", "Zn", "Zn", "Zn", "Zn", "Se", "Se", "Se", "Se", "Se", "Sc", "Sc", "Sc", "Sc", "Sc", "Sc", "Sc", "Sc", "Sc", "Sc", "Ge", "Ge", "Ge", "Ge", "Ge", "Ge", "Ge", "Ge", "Ge", "Ge", "Sc", "Sc", "Sc", "Sc", "Sc", "Sc", "Sc", "Sc", "Sc", "Sc", "Ge", "Ge", "Ge", "Ge", "Ge"], "cartesian_positions_angstrom": [[-1.159, 3.647, -15.217], [-6.795, 4.423, -15.205], [2.031, 6.043, -15.18], [-0.382, 9.232, -15.167], [-3.583, 6.846, -15.169], [-3.965, 4.041, -14.881], [-1.572, 0.847, -14.82], [-6.368, 7.242, -14.814], [-3.164, 9.647, -14.778], [-0.773, 6.45, -14.779], [-1.22, 3.638, -12.577], [-6.779, 4.389, -12.567], [2.008, 6.021, -12.508], [-0.355, 9.273, -12.455], [-3.66, 6.759, -12.449], [-4.0, 4.009, -12.252], [1.541, 3.163, -12.103], [-1.539, 0.86, -12.106], [-3.176, 9.64, -12.026], [-0.832, 6.406, -12.028], [2.003, 6.008, -9.823], [-5.106, 6.243, -9.846], [-2.906, 1.767, -9.843], [-1.336, 9.914, -9.776], [-2.67, 6.121, -9.768], [-6.015, 4.07, -8.741], [-1.998, 3.945, -8.741], [-2.005, 8.019, -8.364], [2.012, 3.994, -8.382], [1.999, 8.024, -8.382], [-4.005, 4.006, -7.223], [-7.929, 4.052, -7.121], [-0.085, 3.966, -7.124], [-4.02, 8.046, -6.963], [0.012, 7.984, -6.965], [-0.004, 10.071, -5.693], [-4.004, 5.958, -5.693], [-3.994, 10.084, -5.659], [-0.0, 2.006, -5.677], [-0.014, 5.946, -5.658], [2.004, 6.011, -4.25], [-2.004, 2.004, -4.25], [-2.004, 6.011, -4.25], [-2.004, 10.018, -4.25], [-6.011, 6.011, -4.25], [2.004, 8.014, -2.834], [-2.004, 4.007, -2.834], [-2.004, 8.014, -2.834], [-6.011, 4.007, -2.834], [-6.011, 8.014, -2.834], [-4.007, 8.014, -1.417], [0.0, 0.0, -1.417], [0.0, 4.007, -1.417], [0.0, 8.014, -1.417], [-4.007, 4.007, -1.417], [-4.007, 10.018, 0.0], [0.0, 2.004, 0.0], [0.0, 6.011, 0.0], [0.0, 10.018, 0.0], [-4.007, 6.011, 0.0], [-2.004, 6.011, 1.417], [-2.004, 10.018, 1.417], [-6.011, 6.011, 1.417], [2.004, 6.011, 1.417], [-2.004, 2.004, 1.417], [-2.004, 8.014, 2.834], [-6.011, 4.007, 2.834], [-6.011, 8.014, 2.834], [2.004, 8.014, 2.834], [-2.004, 4.007, 2.834], [0.0, 4.007, 4.25], [0.0, 8.014, 4.25], [-4.007, 4.007, 4.25], [-4.007, 8.014, 4.25], [0.0, 0.0, 4.25], [-0.056, 6.008, 5.694], [-0.004, 10.018, 5.676], [-3.955, 6.014, 5.693], [-3.944, 10.004, 5.656], [-0.069, 2.017, 5.656], [-6.045, 5.999, 6.961], [2.034, 6.024, 6.963], [-2.048, 2.086, 7.121], [-1.964, 9.932, 7.125], [-2.006, 6.013, 7.228], [-6.001, 4.016, 8.38], [1.996, 8.008, 8.381], [-6.016, 8.014, 8.36], [-2.069, 3.999, 8.743], [-1.942, 8.021, 8.743], [0.107, 4.684, 9.767], [-4.121, 7.348, 9.769], [-4.239, 4.915, 9.84], [0.239, 7.115, 9.846], [-8.012, 4.022, 9.832], [-4.399, 9.189, 12.029], [0.389, 2.845, 12.031], [-5.16, 3.549, 12.101], [1.151, 8.49, 12.101], [-2.003, 6.018, 12.247], [0.755, 5.672, 12.45], [-4.751, 6.37, 12.45], [-8.014, 4.019, 12.51], [-2.371, 3.245, 12.563], [-1.631, 8.8, 12.569], [-4.452, 9.18, 14.78], [0.361, 2.795, 14.785], [-5.238, 3.572, 14.814], [1.147, 8.4, 14.813], [-2.045, 5.979, 14.876], [0.789, 5.61, 15.165], [-4.85, 6.389, 15.174], [-4.037, 12.008, 15.181], [-2.419, 3.184, 15.203], [-1.645, 8.802, 15.207], [-3.397, 7.486, 17.058], [2.232, 6.687, 17.044], [-0.182, 9.888, 17.065], [-6.59, 5.087, 17.051], [-0.976, 4.274, 17.073], [-2.972, 10.299, 17.482], [-1.368, 1.489, 17.487], [-3.775, 4.684, 17.494], [1.833, 3.893, 17.485], [-0.56, 7.093, 17.493], [-3.479, 7.426, 19.803], [2.133, 6.611, 19.794], [-0.262, 9.817, 19.798], [-6.665, 5.027, 19.794], [-1.059, 4.213, 19.806], [-3.048, 10.241, 20.209], [-1.446, 1.427, 20.225], [-3.857, 4.628, 20.24], [1.754, 3.827, 20.241], [-0.663, 7.021, 20.233]]}, "structure_relaxed_in_r2scan": {"lattice_angstrom": [[4.007, 8.015, 0.0], [-8.015, 4.007, 0.0], [-4.313, -0.227, 37.272]], "species": ["Ge", "Ge", "Ge", "Ge", "Ge", "Sc", "Sc", "Sc", "Sc", "Sc", "Sc", "Sc", "Sc", "Sc", "Sc", "Se", "Se", "Se", "Se", "Se", "Zn", "Zn", "Zn", "Zn", "Zn", "Se", "Se", "Se", "Se", "Se", "Zn", "Zn", "Zn", "Zn", "Zn", "Se", "Se", "Se", "Se", "Se", "Zn", "Zn", "Zn", "Zn", "Zn", "Se", "Se", "Se", "Se", "Se", "Zn", "Zn", "Zn", "Zn", "Zn", "Se", "Se", "Se", "Se", "Se", "Zn", "Zn", "Zn", "Zn", "Zn", "Se", "Se", "Se", "Se", "Se", "Zn", "Zn", "Zn", "Zn", "Zn", "Se", "Se", "Se", "Se", "Se", "Zn", "Zn", "Zn", "Zn", "Zn", "Se", "Se", "Se", "Se", "Se", "Zn", "Zn", "Zn", "Zn", "Zn", "Se", "Se", "Se", "Se", "Se", "Sc", "Sc", "Sc", "Sc", "Sc", "Sc", "Sc", "Sc", "Sc", "Sc", "Ge", "Ge", "Ge", "Ge", "Ge", "Ge", "Ge", "Ge", "Ge", "Ge", "Sc", "Sc", "Sc", "Sc", "Sc", "Sc", "Sc", "Sc", "Sc", "Sc", "Ge", "Ge", "Ge", "Ge", "Ge"], "cartesian_positions_angstrom": [[-1.167, 3.635, -15.187], [-6.802, 4.418, -15.182], [2.026, 6.032, -15.162], [-0.385, 9.225, -15.153], [-3.584, 6.84, -15.151], [-3.981, 4.028, -14.863], [-1.59, 0.836, -14.801], [-6.375, 7.223, -14.799], [-3.173, 9.636, -14.768], [-0.788, 6.436, -14.769], [-1.207, 3.643, -12.536], [-6.782, 4.389, -12.532], [2.014, 6.023, -12.493], [-0.35, 9.277, -12.452], [-3.643, 6.764, -12.447], [-3.997, 4.013, -12.236], [1.562, 3.16, -12.086], [-1.546, 0.866, -12.085], [-3.159, 9.641, -12.022], [-0.832, 6.406, -12.023], [2.008, 6.01, -9.822], [-5.096, 6.277, -9.832], [-2.915, 1.74, -9.831], [-1.357, 9.916, -9.771], [-2.648, 6.119, -9.763], [-6.012, 4.097, -8.756], [-2.0, 3.922, -8.753], [-2.002, 8.019, -8.35], [2.017, 4.014, -8.367], [1.991, 8.009, -8.368], [-4.006, 4.009, -7.225], [-7.927, 4.061, -7.138], [-0.087, 3.957, -7.136], [-4.017, 8.058, -6.955], [0.011, 7.975, -6.954], [-0.003, 10.072, -5.684], [-4.003, 5.961, -5.684], [-3.992, 10.099, -5.649], [0.0, 2.004, -5.668], [-0.015, 5.933, -5.649], [2.004, 6.011, -4.25], [-2.004, 2.004, -4.25], [-2.004, 6.011, -4.25], [-2.004, 10.018, -4.25], [-6.011, 6.011, -4.25], [2.004, 8.014, -2.834], [-2.004, 4.007, -2.834], [-2.004, 8.014, -2.834], [-6.011, 4.007, -2.834], [-6.011, 8.014, -2.834], [-4.007, 8.014, -1.417], [0.0, 0.0, -1.417], [0.0, 4.007, -1.417], [0.0, 8.014, -1.417], [-4.007, 4.007, -1.417], [-4.007, 10.018, 0.0], [0.0, 2.004, 0.0], [0.0, 6.011, 0.0], [0.0, 10.018, 0.0], [-4.007, 6.011, 0.0], [-2.004, 6.011, 1.417], [-2.004, 10.018, 1.417], [-6.011, 6.011, 1.417], [2.004, 6.011, 1.417], [-2.004, 2.004, 1.417], [-2.004, 8.014, 2.834], [-6.011, 4.007, 2.834], [-6.011, 8.014, 2.834], [2.004, 8.014, 2.834], [-2.004, 4.007, 2.834], [0.0, 4.007, 4.25], [0.0, 8.014, 4.25], [-4.007, 4.007, 4.25], [-4.007, 8.014, 4.25], [0.0, 0.0, 4.25], [-0.056, 6.008, 5.684], [-0.003, 10.018, 5.668], [-3.956, 6.014, 5.684], [-3.93, 10.004, 5.649], [-0.082, 2.018, 5.649], [-6.055, 5.997, 6.953], [2.043, 6.023, 6.953], [-2.059, 2.085, 7.138], [-1.954, 9.932, 7.14], [-2.006, 6.012, 7.228], [-6.02, 4.022, 8.372], [2.005, 7.997, 8.372], [-6.015, 8.013, 8.344], [-2.09, 4.001, 8.756], [-1.927, 8.019, 8.757], [0.106, 4.657, 9.763], [-4.125, 7.364, 9.768], [-4.269, 4.914, 9.834], [0.256, 7.105, 9.838], [-8.017, 4.013, 9.831], [-4.414, 9.169, 12.026], [0.379, 2.84, 12.028], [-5.171, 3.556, 12.086], [1.14, 8.457, 12.086], [-2.015, 6.006, 12.235], [0.742, 5.652, 12.452], [-4.768, 6.36, 12.452], [-8.025, 4.002, 12.498], [-2.387, 3.23, 12.529], [-1.639, 8.793, 12.533], [-4.451, 9.17, 14.772], [0.347, 2.785, 14.775], [-5.246, 3.567, 14.798], [1.14, 8.386, 14.797], [-2.054, 5.973, 14.862], [0.774, 5.592, 15.158], [-4.86, 6.379, 15.165], [-4.048, 11.995, 15.169], [-2.434, 3.17, 15.177], [-1.651, 8.795, 15.18], [-3.378, 7.495, 17.059], [2.243, 6.691, 17.043], [-0.169, 9.896, 17.059], [-6.574, 5.095, 17.05], [-0.966, 4.282, 17.067], [-2.962, 10.305, 17.467], [-1.359, 1.492, 17.47], [-3.768, 4.691, 17.483], [1.844, 3.896, 17.475], [-0.553, 7.1, 17.483], [-3.449, 7.441, 19.803], [2.162, 6.631, 19.79], [-0.237, 9.84, 19.796], [-6.64, 5.042, 19.791], [-1.033, 4.23, 19.805], [-3.034, 10.25, 20.2], [-1.432, 1.436, 20.207], [-3.836, 4.64, 20.223], [1.773, 3.839, 20.226], [-0.638, 7.038, 20.221]]}}, {"contact_face": "(021)", "contact_strains_percent": [-0.1, -4.5], "area_angstrom2": 96.3, "formula": "Ge32Sc41Se55Zn48", "electron_barrier_eV": 0.49, "hole_barrier_eV": 1.8, "interface_energy_J_per_m2": -0.45, "rough_electron_barriers_at_the_semiconductors_upper_and_lower_faces_from_the_field_in_its_middle_eV": [0.23, 0.76], "k_mesh": [4, 2, 1], "largest_force_eV_per_angstrom": 0.079, "relaxation_settled": true, "thickest_mixed_layer_angstrom": 1.8, "contact_atoms": 73, "contact_atoms_over_3.6_angstrom_from_the_semiconductors": 53, "structure_from_the_learned_potential": {"lattice_angstrom": [[8.015, 0.0, 0.0], [0.0, 12.022, 0.0], [-0.036, -3.487, 39.174]], "species": ["Sc", "Sc", "Sc", "Sc", "Sc", "Sc", "Sc", "Sc", "Ge", "Ge", "Ge", "Ge", "Ge", "Ge", "Ge", "Ge", "Sc", "Sc", "Sc", "Sc", "Sc", "Sc", "Sc", "Sc", "Zn", "Se", "Se", "Se", "Se", "Se", "Se", "Se", "Zn", "Sc", "Zn", "Zn", "Zn", "Zn", "Se", "Se", "Se", "Se", "Se", "Se", "Zn", "Zn", "Zn", "Zn", "Zn", "Zn", "Se", "Se", "Se", "Se", "Se", "Se", "Zn", "Zn", "Zn", "Zn", "Zn", "Zn", "Se", "Se", "Se", "Se", "Se", "Se", "Zn", "Zn", "Zn", "Zn", "Zn", "Zn", "Se", "Se", "Se", "Se", "Se", "Se", "Zn", "Zn", "Zn", "Zn", "Zn", "Zn", "Se", "Se", "Se", "Se", "Se", "Se", "Zn", "Zn", "Zn", "Zn", "Zn", "Zn", "Se", "Se", "Se", "Se", "Se", "Se", "Zn", "Zn", "Zn", "Zn", "Zn", "Zn", "Se", "Se", "Se", "Se", "Se", "Se", "Zn", "Zn", "Zn", "Zn", "Zn", "Zn", "Se", "Se", "Se", "Se", "Se", "Se", "Sc", "Sc", "Sc", "Sc", "Sc", "Sc", "Sc", "Sc", "Ge", "Ge", "Ge", "Ge", "Ge", "Ge", "Ge", "Ge", "Sc", "Sc", "Sc", "Sc", "Sc", "Sc", "Sc", "Sc", "Ge", "Ge", "Ge", "Ge", "Ge", "Ge", "Ge", "Ge", "Sc", "Sc", "Sc", "Sc", "Sc", "Sc", "Sc", "Sc", "Ge", "Ge", "Ge", "Ge", "Ge", "Ge", "Ge", "Ge"], "cartesian_positions_angstrom": [[2.038, 3.49, -16.648], [6.029, 3.491, -16.638], [0.014, 9.452, -16.583], [4.028, 9.444, -16.566], [0.024, 6.288, -16.579], [2.041, 0.201, -16.562], [6.021, 0.204, -16.556], [4.033, 6.277, -16.54], [0.032, 1.645, -15.334], [4.028, 1.702, -15.225], [2.015, 7.62, -15.124], [6.046, 7.613, -15.12], [0.037, 4.226, -14.858], [4.032, 4.211, -14.734], [2.015, 10.107, -14.706], [6.019, 10.1, -14.694], [0.011, 11.563, -13.535], [6.194, 2.461, -13.541], [1.897, 2.486, -13.526], [3.996, 11.54, -13.445], [4.034, 8.3, -13.404], [0.022, 8.417, -13.394], [1.927, 5.57, -13.368], [6.157, 5.529, -13.343], [4.134, 3.809, -12.219], [5.904, 0.49, -12.004], [2.059, 0.502, -11.967], [4.058, 6.3, -11.534], [0.041, 6.486, -11.525], [7.907, 3.099, -11.526], [3.986, 9.795, -11.266], [8.0, 10.01, -11.19], [2.258, 3.279, -10.84], [7.92, 0.689, -10.34], [2.011, 6.18, -9.87], [6.072, 5.98, -9.821], [5.938, 9.929, -9.803], [2.046, 10.023, -9.794], [5.998, 3.876, -8.714], [2.046, 4.114, -8.583], [1.91, 0.079, -8.501], [6.055, 11.998, -8.487], [6.019, 7.95, -8.433], [2.011, 8.052, -8.399], [7.915, 3.992, -7.211], [4.133, 4.063, -7.183], [3.984, 0.085, -7.099], [8.008, 7.956, -7.004], [8.0, 11.961, -6.975], [4.028, 8.011, -6.998], [4.005, 2.072, -5.709], [4.01, 5.992, -5.663], [4.006, 10.071, -5.694], [-0.002, 2.027, -5.697], [0.002, 5.933, -5.679], [-0.001, 9.956, -5.622], [6.011, 10.018, -4.25], [6.011, 2.004, -4.25], [6.011, 6.011, -4.25], [2.004, 10.018, -4.25], [2.004, 2.004, -4.25], [2.004, 6.011, -4.25], [6.011, 12.022, -2.834], [6.011, 4.007, -2.834], [6.011, 8.014, -2.834], [2.004, 12.022, -2.834], [2.004, 4.007, -2.834], [2.004, 8.014, -2.834], [0.0, 8.014, -1.417], [0.0, 0.0, -1.417], [0.0, 4.007, -1.417], [4.007, 8.014, -1.417], [4.007, 0.0, -1.417], [4.007, 4.007, -1.417], [0.0, 10.018, 0.0], [0.0, 2.004, 0.0], [0.0, 6.011, 0.0], [4.007, 10.018, 0.0], [4.007, 2.004, 0.0], [4.007, 6.011, 0.0], [2.004, 6.011, 1.417], [2.004, 10.018, 1.417], [2.004, 2.004, 1.417], [6.011, 6.011, 1.417], [6.011, 10.018, 1.417], [6.011, 2.004, 1.417], [2.004, 8.014, 2.834], [2.004, 12.022, 2.834], [2.004, 4.007, 2.834], [6.011, 8.014, 2.834], [6.011, 12.022, 2.834], [6.011, 4.007, 2.834], [4.007, 4.007, 4.25], [4.007, 8.014, 4.25], [4.007, 0.0, 4.25], [0.0, 4.007, 4.25], [0.0, 8.014, 4.25], [0.0, 0.0, 4.25], [4.006, 5.992, 5.692], [4.004, 10.02, 5.672], [4.005, 2.021, 5.693], [-0.001, 5.992, 5.692], [-0.003, 10.02, 5.672], [-0.002, 2.021, 5.693], [6.009, 10.022, 7.058], [2.002, 10.022, 7.058], [6.009, 2.038, 7.086], [2.002, 2.038, 7.086], [2.003, 5.972, 7.085], [6.01, 5.972, 7.085], [6.005, 7.996, 8.459], [1.998, 7.996, 8.46], [1.998, 0.022, 8.473], [6.005, 0.022, 8.473], [1.99, 4.002, 8.63], [5.997, 4.002, 8.631], [3.995, 7.982, 9.818], [8.003, 7.982, 9.818], [8.003, 0.025, 9.835], [3.995, 0.025, 9.835], [7.998, 4.036, 10.032], [3.991, 4.036, 10.032], [4.166, 10.011, 11.199], [0.159, 10.011, 11.199], [3.998, 6.133, 11.464], [8.005, 6.133, 11.464], [3.992, 1.89, 11.489], [7.999, 1.89, 11.489], [3.987, 11.659, 13.261], [7.995, 11.659, 13.261], [1.991, 5.711, 13.324], [5.998, 5.711, 13.324], [1.991, 2.456, 13.314], [5.999, 2.456, 13.314], [-0.007, 8.429, 13.345], [4.0, 8.429, 13.345], [8.002, 3.899, 14.503], [3.995, 3.899, 14.503], [6.009, 9.858, 14.517], [2.001, 9.859, 14.517], [5.993, 0.36, 14.962], [1.986, 0.361, 14.962], [8.002, 6.349, 15.141], [3.994, 6.349, 15.141], [8.0, 1.764, 16.316], [3.994, 1.763, 16.317], [1.992, 7.808, 16.35], [5.999, 7.808, 16.35], [3.999, 10.567, 16.388], [8.006, 10.567, 16.388], [5.999, 4.531, 16.421], [1.992, 4.532, 16.421], [1.995, 11.973, 17.706], [5.998, 11.972, 17.707], [3.995, 5.98, 17.712], [8.002, 5.981, 17.711], [1.991, 2.436, 18.15], [5.996, 2.435, 18.151], [3.997, 8.482, 18.171], [8.004, 8.482, 18.174], [1.998, 9.89, 19.471], [5.994, 9.89, 19.472], [3.993, 3.882, 19.447], [8.001, 3.882, 19.444], [1.992, 6.668, 19.508], [5.998, 6.667, 19.507], [3.995, 0.64, 19.513], [8.003, 0.647, 19.498], [1.997, 2.098, 20.794], [5.993, 2.095, 20.795], [3.995, 8.061, 20.825], [8.001, 8.072, 20.817], [1.991, 4.581, 21.248], [5.992, 4.578, 21.244], [3.996, 10.567, 21.29], [8.003, 10.576, 21.25]]}, "structure_relaxed_in_r2scan": {"lattice_angstrom": [[8.015, 0.0, 0.0], [0.0, 12.022, 0.0], [-0.031, -3.46, 39.226]], "species": ["Sc", "Sc", "Sc", "Sc", "Sc", "Sc", "Sc", "Sc", "Ge", "Ge", "Ge", "Ge", "Ge", "Ge", "Ge", "Ge", "Sc", "Sc", "Sc", "Sc", "Sc", "Sc", "Sc", "Sc", "Zn", "Se", "Se", "Se", "Se", "Se", "Se", "Se", "Zn", "Sc", "Zn", "Zn", "Zn", "Zn", "Se", "Se", "Se", "Se", "Se", "Se", "Zn", "Zn", "Zn", "Zn", "Zn", "Zn", "Se", "Se", "Se", "Se", "Se", "Se", "Zn", "Zn", "Zn", "Zn", "Zn", "Zn", "Se", "Se", "Se", "Se", "Se", "Se", "Zn", "Zn", "Zn", "Zn", "Zn", "Zn", "Se", "Se", "Se", "Se", "Se", "Se", "Zn", "Zn", "Zn", "Zn", "Zn", "Zn", "Se", "Se", "Se", "Se", "Se", "Se", "Zn", "Zn", "Zn", "Zn", "Zn", "Zn", "Se", "Se", "Se", "Se", "Se", "Se", "Zn", "Zn", "Zn", "Zn", "Zn", "Zn", "Se", "Se", "Se", "Se", "Se", "Se", "Zn", "Zn", "Zn", "Zn", "Zn", "Zn", "Se", "Se", "Se", "Se", "Se", "Se", "Sc", "Sc", "Sc", "Sc", "Sc", "Sc", "Sc", "Sc", "Ge", "Ge", "Ge", "Ge", "Ge", "Ge", "Ge", "Ge", "Sc", "Sc", "Sc", "Sc", "Sc", "Sc", "Sc", "Sc", "Ge", "Ge", "Ge", "Ge", "Ge", "Ge", "Ge", "Ge", "Sc", "Sc", "Sc", "Sc", "Sc", "Sc", "Sc", "Sc", "Ge", "Ge", "Ge", "Ge", "Ge", "Ge", "Ge", "Ge"], "cartesian_positions_angstrom": [[2.034, 3.491, -16.645], [6.023, 3.494, -16.628], [0.011, 9.454, -16.558], [4.027, 9.445, -16.547], [0.021, 6.295, -16.591], [2.041, 0.19, -16.58], [6.015, 0.188, -16.579], [4.033, 6.275, -16.55], [0.021, 1.638, -15.332], [4.028, 1.68, -15.212], [2.017, 7.608, -15.131], [6.04, 7.6, -15.124], [0.039, 4.232, -14.846], [4.025, 4.21, -14.744], [2.012, 10.088, -14.668], [6.012, 10.083, -14.661], [0.008, 11.565, -13.535], [6.199, 2.489, -13.508], [1.89, 2.507, -13.525], [3.989, 11.545, -13.444], [4.031, 8.33, -13.38], [0.016, 8.424, -13.376], [1.946, 5.58, -13.373], [6.159, 5.534, -13.341], [4.147, 3.845, -12.193], [5.91, 0.482, -12.011], [2.045, 0.508, -11.964], [4.061, 6.326, -11.513], [0.051, 6.476, -11.515], [7.894, 3.106, -11.471], [3.987, 9.814, -11.223], [8.002, 9.987, -11.158], [2.274, 3.22, -10.827], [7.912, 0.685, -10.398], [2.018, 6.172, -9.886], [6.087, 5.982, -9.854], [5.943, 9.941, -9.806], [2.041, 10.032, -9.8], [5.998, 3.9, -8.68], [2.04, 4.109, -8.563], [1.909, 0.082, -8.481], [6.06, 12.008, -8.469], [6.02, 7.95, -8.424], [2.014, 8.051, -8.39], [7.919, 3.999, -7.217], [4.119, 4.075, -7.188], [3.985, 0.087, -7.118], [8.009, 7.952, -7.014], [8.001, 11.959, -6.983], [4.03, 8.013, -7.003], [4.006, 2.069, -5.691], [4.009, 5.998, -5.639], [4.007, 10.076, -5.675], [-0.002, 2.026, -5.678], [0.003, 5.937, -5.656], [-0.001, 9.959, -5.61], [6.011, 10.018, -4.25], [6.011, 2.004, -4.25], [6.011, 6.011, -4.25], [2.004, 10.018, -4.25], [2.004, 2.004, -4.25], [2.004, 6.011, -4.25], [6.011, 12.022, -2.834], [6.011, 4.007, -2.834], [6.011, 8.014, -2.834], [2.004, 12.022, -2.834], [2.004, 4.007, -2.834], [2.004, 8.014, -2.834], [0.0, 8.014, -1.417], [0.0, 0.0, -1.417], [0.0, 4.007, -1.417], [4.007, 8.014, -1.417], [4.007, 0.0, -1.417], [4.007, 4.007, -1.417], [0.0, 10.018, 0.0], [0.0, 2.004, 0.0], [0.0, 6.011, 0.0], [4.007, 10.018, 0.0], [4.007, 2.004, 0.0], [4.007, 6.011, 0.0], [2.004, 6.011, 1.417], [2.004, 10.018, 1.417], [2.004, 2.004, 1.417], [6.011, 6.011, 1.417], [6.011, 10.018, 1.417], [6.011, 2.004, 1.417], [2.004, 8.014, 2.834], [2.004, 12.022, 2.834], [2.004, 4.007, 2.834], [6.011, 8.014, 2.834], [6.011, 12.022, 2.834], [6.011, 4.007, 2.834], [4.007, 4.007, 4.25], [4.007, 8.014, 4.25], [4.007, 0.0, 4.25], [0.0, 4.007, 4.25], [0.0, 8.014, 4.25], [0.0, 0.0, 4.25], [4.006, 5.993, 5.671], [4.004, 10.02, 5.66], [4.007, 2.018, 5.672], [-0.001, 5.993, 5.671], [-0.004, 10.02, 5.66], [-0.0, 2.018, 5.672], [6.007, 10.02, 7.07], [2.0, 10.02, 7.07], [6.011, 2.029, 7.084], [2.004, 2.029, 7.084], [2.003, 5.973, 7.083], [6.01, 5.973, 7.083], [5.997, 7.989, 8.441], [1.989, 7.989, 8.442], [1.994, 0.021, 8.46], [6.001, 0.021, 8.46], [1.996, 3.998, 8.582], [6.003, 3.998, 8.582], [3.984, 7.974, 9.83], [7.991, 7.973, 9.83], [7.997, 0.017, 9.855], [3.99, 0.017, 9.855], [8.005, 4.015, 10.012], [3.998, 4.014, 10.011], [4.157, 9.995, 11.165], [0.149, 9.995, 11.164], [3.994, 6.097, 11.418], [8.001, 6.097, 11.421], [3.994, 1.907, 11.456], [8.001, 1.907, 11.457], [3.997, 11.62, 13.269], [8.001, 11.619, 13.268], [1.994, 5.707, 13.322], [5.997, 5.706, 13.322], [1.991, 2.438, 13.312], [6.0, 2.436, 13.312], [-0.005, 8.443, 13.362], [4.002, 8.444, 13.363], [8.004, 3.881, 14.497], [3.997, 3.881, 14.494], [6.008, 9.874, 14.485], [1.999, 9.874, 14.482], [6.0, 0.355, 14.98], [1.992, 0.354, 14.975], [8.004, 6.345, 15.13], [3.995, 6.346, 15.128], [8.005, 1.765, 16.326], [3.995, 1.762, 16.32], [1.995, 7.797, 16.352], [6.0, 7.796, 16.351], [3.999, 10.569, 16.387], [8.008, 10.566, 16.384], [5.997, 4.533, 16.434], [1.995, 4.533, 16.435], [1.996, 11.967, 17.735], [6.002, 11.968, 17.729], [3.996, 5.971, 17.741], [8.005, 5.972, 17.737], [1.996, 2.454, 18.154], [5.999, 2.452, 18.151], [3.996, 8.478, 18.177], [8.003, 8.474, 18.178], [1.998, 9.891, 19.484], [5.996, 9.894, 19.481], [3.997, 3.888, 19.475], [8.002, 3.886, 19.465], [1.993, 6.675, 19.534], [6.0, 6.674, 19.532], [3.999, 0.659, 19.536], [8.002, 0.666, 19.532], [1.999, 2.115, 20.829], [5.995, 2.109, 20.837], [3.999, 8.079, 20.842], [8.004, 8.089, 20.836], [1.992, 4.604, 21.304], [5.995, 4.601, 21.299], [4.0, 10.59, 21.305], [8.003, 10.6, 21.276]]}}], "notes_on_the_results": {"notes": ["in cells 1, 2, 3 and 4 the two interfaces together are rich in the semiconductor's anions, as the search could choose among a face's endings and add atoms; a real contact with fewer to draw on could have another barrier", "in 2 of its 4 cells the two crystals have mixed, so the interface isn't abrupt: the barrier there is that of the mixed layer found, and not of the contact's own crystal and face, and the interface energy includes the heat of that reaction, as far as this thin cell and short search let it go", "the search could add or remove atoms at the chemical potentials given, as if from a reservoir, and the interface energy includes what that gained; had the two crystals been their only source, with pure elements left over, the same cells would give 0.76 J/m², or less if those elements reacted in turn", "the calculated gap is 0.2 to 0.4 eV narrower than the measured one"]}, "run_times": ["structure search with the learned potential PET-MAD, 7 runs (109 to 176 atoms): 401 to 901 s each on 16 vCPUs (AMD EPYC, Intel Xeon).", "r²SCAN relaxation in our DFT code, 3 runs (109 to 135 atoms): 190 to 272 s each on 16 vCPUs (Intel Xeon).", "r²SCAN single point in our DFT code (112 atoms): 574 s on 16 vCPUs (AMD EPYC).", "r²SCAN single point in our DFT code (109 atoms): 202 s on 16 vCPUs (AMD EPYC).", "r²SCAN single point in our DFT code, 2 runs (135 to 176 atoms): 133 to 416 s each on 60 vCPUs (AMD EPYC, Intel Xeon).", "r²SCAN relaxation in our DFT code (176 atoms): 218 s on 60 vCPUs (Intel Xeon)."]}